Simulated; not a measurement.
{"formula": "La5Sn2O12", "space_group": "C2/m", "property": "Mössbauer parameters", "of": {"nucleus": "119Sn"}, "method": {"name": "r²SCAN", "program": "dft", "known_error": "In our tests its isomer shifts missed 27 measured ones by 0.12 mm/s on average, and its splittings were typically a quarter off, and too large for tin(II)."}, "notes": ["The parameters are for atoms at rest. Velocities are for the γ ray of 23.87 keV. The splitting has the sign of eQVzz, for the excited level's tabulated quadrupole moment Q of −132 mb (Stone, IAEA, INDC(NDS)-0833, 2021).", "The hyperfine field rests on the calculated magnetic order, leaves out its orbital and dipolar parts, and isn't given as a value. At Sb in Pd₂MnSb it was 15% too large (Phys. Rev. C 13, OSTI 7362589).", "The isomer shift is against CaSnO₃ or SnO₂, from the density at the nucleus by a straight line that is fitted to the measured shifts of 27 sites. How well it ranks similar crystals hasn't been tested.", "Spin–orbit coupling is left out, which can move the gradients at and beside Sn. In our tests it moved some heavy elements' by next to nothing, and Bi's in Bi₂Se₃ by over half.", "The gradients are those of the magnetic state, whose order, uneven filling of the orbitals or slight distortion can give a site a gradient or an asymmetry that the structure's symmetry forbids.", "The remaining notes are on the crystal's structure and ground state.", "Without a U, r²SCAN can turn an insulating oxide or halide with moments into a metal.", "r²SCAN can give a metal moments that are too large, or that the real one lacks, and can choose the wrong order."], "structure": {"cell": {"a": 13.099, "b": 6.216, "c": 7.751, "beta": 107.09}, "sites": [["La", "2a", 0, 0, 0], ["La", "4i", 0.3027, 0, 0.6605], ["La", "4i", 0.3055, 0, 0.1428], ["Sn", "4h", 0, 0.2431, 0.5], ["O", "4i", -0.0001, 0, 0.682], ["O", "4i", 0.4986, 0, 0.6788], ["O", "8j", 0.1556, 0.2482, 0.0757], ["O", "8j", 0.1632, 0.2655, 0.5834]], "relaxed_in": "r²SCAN", "starting_structure": "a calculated one from the Alexandria database"}, "values": {"sites": {"Sn": {"isomer_shift_mm_per_s": 0.19, "quadrupole_splitting_mm_per_s": -0.55, "Vzz_1e21_V_per_m2": 6.11, "asymmetry": 0.69, "Vzz_axis": "along c", "contact_hyperfine_field_T": null}}}, "ground_state": {"method": "r²SCAN", "program": "dft", "energy_above_hull_meV_per_atom": 64, "magnetic_order": "ferromagnetic"}, "notes_on_the_results": {"notes": ["At Sn the calculation gives a contact hyperfine field of −3.5 T, counted as positive along the crystal's net spin moment.", "By Löwdin's projections, Sn's valence shell holds 0.82 s and 1.50 p electrons, of which the p orbital along the axis of Vzz holds 0.49 electrons, and the two across it 0.51 each on average. These counts move charge from anions to cations, so they compare only between sites with like neighbours, and to about 0.03 electron. In our tests an imbalance of under 0.2 electron followed the gradient poorly. In a few test crystals an s electron was worth about +3.6 mm/s of shift, and a p electron −0.4."]}, "run_times": {"this_property": ["r²SCAN single point with electric field gradients, 2 runs (19 atoms, spin-polarised): 68 s (300 k-points) and 2.3 min (672 k-points) on 16 vCPUs (AMD EPYC).", "r²SCAN single point (19 atoms, 300 k-points, spin-polarised): 71 s on 16 vCPUs (AMD EPYC).", "Together these used 74 vCPU-minutes."]}}